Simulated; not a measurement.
{"formula": "V3CrFe2", "space_group": "P4/mmm", "property": "electric field gradients and quadrupole couplings", "method": {"name": "r²SCAN", "program": "dft", "known_error": "In our tests on 74 crystals, none a known magnet or with a U, 83 quadrupole couplings lay typically 10% from the measured ones, but small ones can be far off, and in four salts with nearly degenerate d orbitals Fe's Mössbauer splittings were mostly 1.6 to 3 times too large."}, "notes": ["The gradients are for atoms at rest. Vzz is the tensor's principal value of largest size. A coupling is the size of eQVzz/h, for the isotope's tabulated quadrupole moment Q (Stone, IAEA, INDC(NDS)-0833, 2021). A site's number counts its element's sites in the structure's order.", "The gradients are those of the magnetic state, whose order, uneven filling of the orbitals or slight distortion can give a site a gradient or an asymmetry that the structure's symmetry forbids. Where it makes a site's atoms differ, the largest is given. An NQR line leaves out the hyperfine field of that order, which would split it.", "The remaining notes are on the crystal's structure and ground state.", "r²SCAN puts the magnetic metals Cr, Fe and Co too low in energy beside many of their compounds, so one that has been made can seem unstable, most of all where that element is among its competing phases.", "r²SCAN can give a metal moments that are too large, or that the real one lacks, and can choose the wrong order.", "r²SCAN's large moments on V made several metals' volumes over 5% too large in our tests."], "caution": "Some of these results are doubtful; see the notes after them.", "values": {"sites": {"V1": {"Vzz_1e21_V_per_m2": -0.03}, "V2": {"Vzz_1e21_V_per_m2": 0.26, "asymmetry": 0.0, "Vzz_axis": "along c", "isotope": "51V", "quadrupole_coupling_size_MHz": 0.324, "highest_NQR_line_MHz": 0.069}, "Cr": {"Vzz_1e21_V_per_m2": 1.96, "asymmetry": 0.0, "isotope": "53Cr", "quadrupole_coupling_size_MHz": 7.09, "highest_NQR_line_MHz": 3.55}, "Fe": {"Vzz_1e21_V_per_m2": -1.02, "asymmetry": 0.0}}}, "structure": {"cell": {"a": 2.949, "c": 8.833}, "sites": [["V", "1a", 0, 0, 0], ["V", "2g", 0, 0, 0.3328], ["Cr", "1d", 0.5, 0.5, 0.5], ["Fe", "2h", 0.5, 0.5, 0.1684]], "relaxed_in": "r²SCAN", "starting_structure": "a calculated one from the Alexandria database"}, "ground_state": {"method": "r²SCAN", "program": "dft", "energy_above_hull_meV_per_atom": 11, "magnetic_order": "ferrimagnetic"}, "notes_on_the_results": {"notes": ["At V1, a coarser mesh of k-points changes the gradient by 31%.", "By Löwdin's projections, V1's d orbitals hold 3.94 electrons, and dxy + dx²−y² − (dxz + dyz)/2 − dz² is −0.01, with z along the axis of Vzz; V2's d orbitals hold 3.93 electrons, and dxy + dx²−y² − (dxz + dyz)/2 − dz² is 0.00, with z along the axis of Vzz. These counts move charge from anions to cations, so they compare only between sites with like neighbours, and to about 0.03 electron. A positive imbalance makes Vzz more positive, but uneven p orbitals, which aren't counted, often outweigh it.", "At Cr and Fe, a coarser mesh of k-points may change the gradient by up to a quarter, or by 0.04 × 10²¹ V/m² where it is small.", "At V1 the asymmetry comes out as 0.00, with Vzz along c, and 51V's coupling and highest NQR line as 0.038 and 0.008 MHz. Only Vzz is given as a value, and it shows only that the gradient is near zero, since in a metal so small a one may be mostly the k-mesh's noise."]}, "run_times": {"this_property": ["r²SCAN single point with electric field gradients, 2 runs (6 atoms, spin-polarised): 22 s (2,250 k-points) and 47 s (5,120 k-points) on 16 vCPUs (AMD EPYC).", "r²SCAN single point (6 atoms, 1,152 k-points, spin-polarised): 86 s on 4 vCPUs (Intel Xeon).", "Together these used 24 vCPU-minutes."]}}